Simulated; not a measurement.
{"material": "amorphous SiO₂/largely crystalline HfO₂ with an oxide layer of 50% Ta and 50% Zr, at 10.9×10¹⁴ cations/cm²", "family": "thinner and thicker dipole layers between amorphous silica and largely crystalline hafnia", "design": {"dopant": "Ta", "codopant": "Zr", "share": 50, "cations": 12}, "added_cations_1e14_per_cm2": {"Ta": 5.44, "Zr": 5.44}, "method": "Learned potentials made this structure. NEP89 quenched the two films, and PET-MAD relaxed them, and then, with every mass set to 25 u, melted the middle of the stack at 5000 K, held it at 3200 K for 4.5 ps, cooled it to 1400 K in 9 ps and then to 100 K, and relaxed it. r²SCAN at 500 eV (PAW, Γ point, dipole correction) then relaxed it for up to 12 steps, towards 0.12 eV/Å. Atoms tagged 0 stayed where the potentials put them, and those tagged 2 moved as one body. The undoped stacks' and crystalline oxides' values were calculated beforehand in the DFT code, with the same PAW files. A threshold shift is the vacuum step of a blank, which is the same stack with a layer of HfO₂, less this stack's. The blank's layer has as many cations as this one. What HSE06 adds to the blank is taken from a blank with eight. No cell was tested for whether bonds still join the silica to the hafnia.", "check_against_measurements": "At this dose the method failed its check. With La, Al and Y, mean shifts from the blank were 0.37 V off, where predicting no shift gives 0.29, though the three came out in the measured order. From the stack with no layer, which wasn't the check's zero, they were 0.20 V off. The measured values were interpolated or scaled from other doses, and the other elements and quantities are unchecked at this one. Measured with Ta alone, in other stacks: about +0.1 V from a cap of unknown dose (Sato et al., VLSI Symposium 2008). No measured shift was compared for Zr.", "limits": "There is no silicon channel, gate metal or fixed charge, and the layer was put at the interface by hand. The potentials have no explicit long-range electrostatics. PET-MAD's energies favour large dipoles more than r²SCAN's do, so it probably exaggerates differences between layers. The slab's free faces can set its gap. The melt's height is fixed by an assumed volume for each oxide, which the added thickness mostly repeats.", "note": "This is one small glass. Its step scatters from glass to glass by 0.6 to 1.2 V, depending on the layer, so only the mean of many is a prediction. A state's shares are as the DFT code divides it among the atoms, and another division would give other shares.", "zero_of_the_shifts": "The blank only adds HfO₂ to HfO₂, which should shift nothing, yet its vacuum step lies 0.41 ± 0.05 V from that of the stack with no layer, for an unknown cause. So the zero of these shifts is unsure by about that much, and those from the blank were mostly more negative than the measured ones. This layer's mean shift is negative from the blank and positive from the stack with no layer, so the calculation doesn't show which way it moves a threshold.", "threshold_shift_of_all_cells_V": {"mean": -0.177, "standard_error": 0.065, "cells": 128, "mean_from_the_stack_with_no_layer": 0.232}, "r2SCAN": {"vacuum_step_hafnia_less_silica_eV": -1.53, "slab_gap_eV": 3.675, "highest_filled_state_shares": {"Si": 0.0, "O": 0.95, "Hf": 0.02, "Ta": 0.01, "Zr": 0.02}, "lowest_empty_state_shares": {"Si": 0.0, "O": 0.35, "Hf": 0.07, "Ta": 0.5, "Zr": 0.08}, "threshold_shift_V": 0.166, "largest_force_left_eV_per_angstrom": 0.118, "dopants": {"Ta": {"effective_coordination_number": 4.85, "oxygen_bond_angstrom": 1.92, "share_of_its_oxygens_on_Si": 0.07, "share_of_its_oxygens_on_Hf": 0.52}, "Zr": {"effective_coordination_number": 5.59, "oxygen_bond_angstrom": 2.099, "share_of_its_oxygens_on_Si": 0.14, "share_of_its_oxygens_on_Hf": 0.5}}, "Si_O_Si_bridges": 45, "oxygens_on_one_Si": 6, "O_O_bonds": 0}, "structure_from_the_learned_potentials": {"cell_angstrom": [10.5, 10.5, 31.0], "elements": "Si O O O O Si Si O O O Si O Si O O Si Si O Si Si O O O O O O O Si O O Si O O O O O O O Si O Si Si O O Si O Si O O O O Si O O O O Si O O O Si O O Si O O Si O O Si Si Si O O O O Hf O O Hf Hf O O O O O Hf O O O O O Hf O O O Hf O O O O O O Hf O O Hf Hf Hf O O O O O Hf O O Hf Hf Hf O O Hf O O Hf O O O O Hf Hf O O Hf O Hf O Hf Hf O Hf Hf O O O O O Ta O Ta O O O Zr O O O O O O O O O Zr Zr Ta Zr O O O Ta Ta Ta O O O O O O O Zr Zr", "tags": "111110100100100011010101010011010011110010011010100100100001111001011011112111211211121112121122212211112122121221111112222221212122112222122222111111111111111111111111111111111111111", "positions_angstrom": [[0.02, 4.57, 10.796], [7.647, 9.752, 12.272], [4.173, 7.95, 11.93], [8.398, 0.266, 14.621], [0.514, 4.294, 12.311], [1.683, 9.349, 5.904], [9.167, 6.938, 9.601], [3.358, 4.165, 8.5], [4.925, 0.256, 5.662], [8.7, 8.355, 10.302], [9.61, 0.079, 6.088], [5.833, 0.377, 8.128], [3.347, 1.894, 11.419], [0.012, 7.313, 8.78], [5.95, 8.423, 5.332], [5.747, 9.278, 8.398], [8.454, 2.216, 9.982], [2.479, 5.973, 12.619], [7.364, 8.308, 6.176], [6.183, 2.599, 12.038], [2.105, 6.207, 7.747], [1.376, 4.974, 9.943], [8.967, 1.576, 5.91], [0.172, 6.82, 18.253], [4.511, 8.769, 7.453], [5.508, 8.587, 9.835], [7.072, 8.589, 7.76], [4.584, 9.181, 5.859], [8.647, 0.637, 10.308], [2.246, 0.748, 11.976], [1.116, 0.447, 8.209], [4.869, 1.635, 11.913], [8.209, 4.13, 6.6], [3.106, 8.949, 5.181], [5.12, 6.138, 14.073], [2.89, 3.372, 11.881], [7.092, 2.738, 10.7], [7.135, 1.825, 13.116], [8.014, 2.541, 6.832], [8.266, 6.064, 8.501], [7.247, 0.22, 13.505], [0.682, 6.831, 7.376], [0.907, 7.991, 6.297], [10.276, 10.006, 11.852], [4.877, 7.317, 10.648], [1.533, 2.036, 8.194], [8.826, 9.761, 11.146], [8.243, 2.182, 8.404], [9.525, 5.854, 10.751], [2.145, 10.183, 7.216], [6.48, 2.259, 6.425], [1.308, 10.007, 11.309], [10.131, 0.107, 7.646], [10.202, 5.732, 6.72], [7.471, 5.632, 13.517], [7.892, 6.78, 6.007], [8.597, 5.654, 6.951], [3.987, 2.076, 7.234], [8.492, 9.428, 5.769], [6.002, 6.348, 11.316], [2.052, 4.415, 12.838], [3.786, 6.44, 9.788], [9.715, 3.219, 10.312], [5.31, 1.259, 6.866], [0.48, 10.253, 5.21], [3.464, 1.844, 9.815], [3.064, 2.584, 8.432], [1.282, 10.311, 9.708], [7.127, 2.736, 21.951], [2.675, 5.5, 9.067], [2.784, 7.596, 12.669], [6.025, 5.626, 12.788], [3.822, 7.251, 17.843], [0.226, 2.78, 22.094], [1.975, 9.3, 24.005], [7.674, 0.945, 19.858], [7.094, 9.456, 20.344], [4.472, 1.586, 17.436], [8.974, 9.3, 24.004], [6.204, 1.345, 18.461], [2.021, 6.839, 21.724], [3.726, 8.974, 25.818], [7.19, 7.971, 21.827], [3.67, 5.422, 22.094], [5.175, 0.258, 20.035], [1.971, 1.328, 23.804], [3.723, 4.183, 20.251], [2.0, 5.552, 20.112], [7.218, 5.485, 22.114], [5.474, 4.049, 24.004], [8.43, 6.263, 16.508], [8.975, 4.052, 24.007], [5.479, 6.779, 21.703], [8.983, 3.236, 20.414], [3.724, 1.281, 25.758], [0.223, 6.533, 25.768], [3.726, 10.413, 24.287], [3.277, 4.334, 18.258], [7.225, 6.532, 25.763], [1.976, 4.052, 24.002], [0.346, 8.012, 21.788], [5.313, 8.295, 20.21], [3.859, 0.1, 22.197], [7.174, 4.22, 20.454], [0.227, 3.722, 25.817], [7.149, 0.121, 22.117], [5.474, 7.828, 25.394], [0.224, 10.415, 24.288], [0.21, 4.246, 20.655], [7.223, 3.722, 25.819], [0.257, 0.132, 22.148], [0.224, 8.976, 25.817], [8.972, 1.328, 23.807], [3.733, 2.665, 21.659], [2.215, 6.24, 17.988], [2.17, 3.743, 14.317], [2.324, 0.211, 20.242], [8.933, 1.568, 21.564], [9.017, 7.109, 21.75], [8.974, 7.828, 25.395], [8.976, 6.58, 23.81], [3.726, 6.532, 25.766], [5.474, 2.577, 25.393], [5.472, 1.327, 23.807], [0.224, 1.282, 25.76], [5.511, 1.579, 21.676], [7.223, 8.973, 25.818], [3.724, 8.011, 22.087], [5.472, 6.575, 23.81], [6.12, 7.398, 16.155], [8.975, 2.577, 25.393], [1.974, 7.829, 25.398], [0.303, 5.532, 22.2], [5.396, 5.392, 20.231], [0.225, 5.167, 24.295], [5.476, 9.299, 24.002], [3.725, 5.166, 24.292], [7.225, 1.281, 25.765], [0.467, 2.108, 18.341], [7.225, 5.164, 24.292], [1.973, 6.58, 23.813], [1.975, 2.577, 25.39], [7.226, 10.415, 24.291], [3.724, 3.723, 25.818], [2.812, 5.594, 16.107], [1.774, 8.522, 11.757], [5.859, 10.34, 14.228], [7.922, 3.665, 15.483], [8.555, 1.954, 15.587], [1.744, 7.838, 16.523], [3.748, 9.38, 20.682], [6.759, 9.676, 18.142], [10.319, 1.067, 19.982], [1.739, 2.948, 19.99], [6.844, 5.38, 15.398], [9.034, 8.898, 20.337], [7.758, 7.242, 18.753], [0.996, 10.327, 15.24], [1.688, 2.285, 16.712], [10.454, 4.151, 18.406], [9.136, 5.746, 20.256], [9.117, 8.82, 16.505], [6.731, 1.28, 16.444], [0.727, 10.136, 18.138], [1.492, 1.759, 14.792], [0.463, 9.565, 20.289], [0.503, 9.17, 16.581], [3.514, 3.695, 16.31], [10.137, 2.292, 14.586], [2.891, 8.062, 14.178], [9.352, 1.736, 17.256], [7.474, 8.176, 17.213], [9.111, 5.665, 18.205], [4.9, 0.601, 15.747], [3.659, 1.725, 14.906], [5.665, 4.043, 12.504], [2.233, 8.261, 20.087], [5.606, 2.862, 19.826], [4.175, 9.506, 16.204], [5.33, 4.201, 16.044], [7.645, 4.452, 18.484], [1.852, 1.617, 21.674], [3.938, 7.421, 15.769]]}, "structure_after_r2SCAN": {"cell_angstrom": [10.5, 10.5, 31.0], "elements": "Si O O O O Si Si O O O Si O Si O O Si Si O Si Si O O O O O O O Si O O Si O O O O O O O Si O Si Si O O Si O Si O O O O Si O O O O Si O O O Si O O Si O O Si O O Si Si Si O O O O Hf O O Hf Hf O O O O O Hf O O O O O Hf O O O Hf O O O O O O Hf O O Hf Hf Hf O O O O O Hf O O Hf Hf Hf O O Hf O O Hf O O O O Hf Hf O O Hf O Hf O Hf Hf O Hf Hf O O O O O Ta O Ta O O O Zr O O O O O O O O O Zr Zr Ta Zr O O O Ta Ta Ta O O O O O O O Zr Zr", "tags": "111110100100100011010101010011010011110010011010100100100001111001011011112111211211121112121122212211112122121221111112222221212122112222122222111111111111111111111111111111111111111", "positions_angstrom": [[0.025, 4.59, 10.806], [7.693, 9.731, 12.231], [4.208, 7.956, 11.907], [8.573, 0.259, 14.52], [0.536, 4.326, 12.321], [1.683, 9.349, 5.904], [9.167, 6.942, 9.595], [3.358, 4.165, 8.5], [4.925, 0.256, 5.662], [8.717, 8.374, 10.264], [9.61, 0.079, 6.088], [5.833, 0.377, 8.128], [3.371, 1.903, 11.384], [0.012, 7.313, 8.78], [5.95, 8.423, 5.332], [5.747, 9.278, 8.398], [8.466, 2.237, 9.978], [2.533, 5.972, 12.556], [7.364, 8.308, 6.176], [6.214, 2.59, 12.034], [2.105, 6.207, 7.747], [1.368, 4.988, 9.936], [8.967, 1.576, 5.91], [0.441, 6.766, 18.163], [4.511, 8.769, 7.453], [5.524, 8.583, 9.83], [7.072, 8.589, 7.76], [4.584, 9.181, 5.859], [8.69, 0.667, 10.315], [2.271, 0.768, 11.98], [1.116, 0.447, 8.209], [4.88, 1.655, 11.909], [8.209, 4.13, 6.6], [3.106, 8.949, 5.181], [5.214, 6.155, 14.044], [2.892, 3.392, 11.772], [7.093, 2.748, 10.682], [7.186, 1.797, 13.075], [8.014, 2.541, 6.832], [8.266, 6.064, 8.501], [7.358, 0.202, 13.471], [0.682, 6.831, 7.376], [0.907, 7.991, 6.297], [10.307, 10.005, 11.84], [4.893, 7.307, 10.627], [1.533, 2.036, 8.194], [8.865, 9.77, 11.113], [8.243, 2.182, 8.404], [9.528, 5.871, 10.757], [2.145, 10.183, 7.216], [6.48, 2.259, 6.425], [1.336, 10.018, 11.306], [10.131, 0.107, 7.646], [10.202, 5.732, 6.72], [7.564, 5.642, 13.426], [7.892, 6.78, 6.007], [8.597, 5.654, 6.951], [3.987, 2.076, 7.234], [8.492, 9.428, 5.769], [6.008, 6.322, 11.283], [2.098, 4.42, 12.785], [3.788, 6.441, 9.78], [9.724, 3.236, 10.32], [5.31, 1.259, 6.866], [0.48, 10.253, 5.21], [3.488, 1.809, 9.789], [3.064, 2.584, 8.432], [1.302, 10.318, 9.708], [7.449, 2.68, 21.872], [2.675, 5.5, 9.067], [2.827, 7.594, 12.65], [6.088, 5.619, 12.758], [4.16, 7.146, 17.731], [0.569, 2.736, 22.007], [2.318, 9.252, 23.908], [7.988, 0.896, 19.782], [7.428, 9.381, 20.234], [4.738, 1.458, 17.459], [9.317, 9.252, 23.907], [6.534, 1.3, 18.38], [2.349, 6.791, 21.63], [4.069, 8.926, 25.721], [7.522, 7.919, 21.732], [4.003, 5.37, 21.994], [5.513, 0.183, 19.949], [2.314, 1.28, 23.707], [4.057, 4.117, 20.161], [2.315, 5.492, 20.033], [7.556, 5.439, 22.025], [5.817, 4.001, 23.907], [8.672, 6.207, 16.428], [9.318, 4.004, 23.91], [5.816, 6.723, 21.605], [9.314, 3.18, 20.342], [4.067, 1.233, 25.661], [0.566, 6.485, 25.672], [4.069, 10.365, 24.19], [3.584, 4.286, 18.176], [7.568, 6.484, 25.666], [2.319, 4.004, 23.905], [0.687, 7.971, 21.686], [5.644, 8.221, 20.116], [4.191, 0.04, 22.096], [7.503, 4.152, 20.381], [0.57, 3.674, 25.72], [7.491, 0.056, 22.021], [5.817, 7.78, 25.297], [0.567, 10.367, 24.191], [0.534, 4.196, 20.567], [7.566, 3.674, 25.722], [0.586, 0.082, 22.053], [0.567, 8.928, 25.72], [9.315, 1.28, 23.71], [4.058, 2.599, 21.552], [2.507, 6.214, 17.941], [2.323, 3.72, 14.234], [2.646, 0.14, 20.142], [9.266, 1.508, 21.477], [9.355, 7.067, 21.66], [9.317, 7.78, 25.298], [9.319, 6.532, 23.713], [4.069, 6.484, 25.669], [5.817, 2.529, 25.296], [5.815, 1.279, 23.71], [0.567, 1.234, 25.663], [5.849, 1.511, 21.58], [7.566, 8.925, 25.721], [4.051, 7.963, 21.991], [5.815, 6.527, 23.713], [6.387, 7.374, 16.041], [9.318, 2.529, 25.296], [2.317, 7.781, 25.301], [0.628, 5.493, 22.103], [5.73, 5.328, 20.146], [0.568, 5.119, 24.198], [5.818, 9.251, 23.905], [4.068, 5.118, 24.196], [7.568, 1.233, 25.668], [0.717, 2.08, 18.254], [7.568, 5.116, 24.195], [2.316, 6.532, 23.716], [2.318, 2.529, 25.293], [7.569, 10.367, 24.194], [4.067, 3.675, 25.721], [2.971, 5.554, 16.039], [1.815, 8.543, 11.763], [6.011, 10.275, 14.228], [8.162, 3.641, 15.389], [8.773, 1.922, 15.518], [2.065, 7.833, 16.55], [4.079, 9.321, 20.581], [7.075, 9.646, 18.033], [10.644, 1.013, 19.906], [2.046, 2.887, 19.89], [7.072, 5.349, 15.327], [9.365, 8.837, 20.24], [8.037, 7.21, 18.654], [1.257, 10.286, 15.165], [1.924, 2.259, 16.635], [10.738, 4.105, 18.329], [9.441, 5.703, 20.168], [9.396, 8.763, 16.372], [6.953, 1.284, 16.346], [0.965, 10.088, 18.045], [1.708, 1.716, 14.708], [0.788, 9.507, 20.181], [0.776, 9.115, 16.496], [3.716, 3.699, 16.223], [10.356, 2.226, 14.502], [2.95, 8.009, 14.168], [9.577, 1.706, 17.187], [7.754, 8.129, 17.091], [9.381, 5.628, 18.126], [5.076, 0.56, 15.747], [3.878, 1.726, 14.891], [5.721, 4.032, 12.536], [2.57, 8.183, 19.965], [5.929, 2.802, 19.75], [4.348, 9.452, 16.148], [5.543, 4.197, 15.96], [7.958, 4.367, 18.409], [2.172, 1.557, 21.566], [4.163, 7.381, 15.673]]}, "run_times": ["melt and quench of 2 cells with the learned potential PET-MAD, 64 runs (183 atoms): 2,191 to 5,471 s each on 4 vCPUs (AMD EPYC, Intel Xeon).", "r²SCAN relaxation, 128 runs (183 atoms): 156 to 1,100 s each on 16 vCPUs (AMD EPYC, Intel Xeon).", "HSE06 single point, 4 runs (183 atoms): 549 to 808 s each on 16 vCPUs (AMD EPYC)."]}